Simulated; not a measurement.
{"formula": "TaRhPt2", "space_group": "P4/mmm", "property": "Bader charges", "method": {"name": "r²SCAN, with Bader's analysis of the density", "program": "our DFT code", "known_error": "In our tests on over 100 crystals, our DFT code's and VASP's mean charges of an element differed by 0.01 e in the median, and by about 0.3 e at most, in perchlorates, where our DFT code's match a calculation with all the electrons."}, "notes": ["A Bader charge is not an oxidation state: in a salt it's usually smaller, and in an alloy it also counts how the atoms share the space.", "Our own script averages the atoms' charges, and gives any maximum of the density on a bond between two like atoms of a non-metal or metalloid to those atoms.", "Electrons between the atoms, as in an electride, count as an atom's unless the density has a maximum there.", "The values leave out spin–orbit coupling."], "structure": {"cell": {"a": 3.894, "c": 4.008}, "sites": [["Ta", "1a", 0, 0, 0], ["Rh", "1c", 0.5, 0.5, 0], ["Pt", "2e", 0, 0.5, 0.5]], "relaxed_in": "r²SCAN", "starting_structure": "a calculated one from the Alexandria database"}, "values": {"mean_charges_e": {"Ta": 1.76, "Rh": -0.33, "Pt": -0.72}, "mean_basin_volumes_Å3": {"Ta": 12.0, "Rh": 14.8, "Pt": 17.0}}, "ground_state": {"method": "r²SCAN", "program": "our DFT code", "energy_above_hull_meV_per_atom": 28, "magnetic_order": "none"}, "notes_on_the_results": {"notes": ["The remaining notes are on the crystal's structure and ground state.", "The crystal lies 28 meV per atom above another structure of this formula, one from our own calculations in space group Cmcm."]}, "run_times": {"this_property": ["Our DFT code, r²SCAN single point with Bader charges (4 atoms, 3,528 k-points): 28 s on 4 vCPUs (Intel Xeon)."]}}